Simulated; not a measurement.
{"what": "The passage of one Ga atom through monolayer 1T-ZrS₂ with two S vacancies, one in each face and as close as they can be.", "series": ["Metals through monolayer 1T-ZrS₂ with two S vacancies, one in each face and as close as they can be (the metal changes)", "Ga through openings in monolayer 1T-ZrS₂ (the opening changes)", "Ga through sheets with two chalcogen vacancies, one in each face and as close as they can be (the sheet changes)"], "method": "Plane-wave PAW DFT in our DFT code, with a smooth cutoff about 360 eV, Gaussian smearing of 0.01 eV, a dipole correction and a search for lower electronic states at each minimum and top. Structures, and every value that names no other method, are from r²SCAN+rVV10 on Γ alone, at its own lattice constant. The values of HSE06+rVV10, rev-vdW-DF2, RPBE are single points at those structures, and not their own minima or saddles. HSE06's rVV10 has our DFT code's own fitted damping. RPBE has no dispersion. Each value under energies includes the change that r²SCAN+rVV10 gave on a Γ-centred 3×3 k-mesh. The periodic cell is neutral, with one guest, and the sheet free-standing, with no substrate, metal film or field. Energies are static, with no zero-point or thermal terms, and with collinear spin and no spin–orbit coupling.", "search": "The learned potential PET-MAD-S 1.6 proposed the structures: it dropped the atom on up to ten spots of each face (or of one, where they're alike) and put it at 16 random places in the sheet, all within 3.4 Å of the defect's middle, and relaxed 7 ways through, of which 2 had their minima relaxed in DFT. The minima and tops given here were then relaxed in r²SCAN+rVV10, with every atom free and the cell fixed, the tops by a climbing elastic band. The atom was also dropped into the widest channel, and straight over the potential's best landing, in r²SCAN+rVV10 itself. The path is the lowest over all those hops, which may be joined through copies by symmetry. Hops that looked far lower than the highest weren't climbed. No path was tried on which the atom stays behind in place of one of the sheet's, so a lower route may exist. The landings and the path were chosen on the coarser k-mesh. In choosing the deepest minimum, two more within 0.15 eV of the lowest were also compared on the finer one.", "lab_check": "The barriers are unchecked, as we found no measured one for a metal's passage through a known opening. Against related measurements, mostly on supported sheets or bulk crystals, r²SCAN+rVV10 missed two of our marks. Taking a top under the free atom's energy plus 0.3 eV as passable, it gave 4 of 5 reported outcomes (3 of them inferred with DFT's help), but not the only one that was blocked, Au at bilayer silica. For K on graphene it gave a binding 46% (0.46 eV) stronger, and a height just over 7% lower, than those on graphite, against marks of 25% and 7%. It met our marks on 6 bond lengths in graphene's holes (1.2% off on average; 4 are EXAFS fits of N-doped carbon powders) and on adatoms' sites and magnetism (5 of 6 right, but not Co's site).", "known_errors": "The search can miss a lower path or minimum. A second one, with other random starts and twice the effort, moved 5 of 58 random cases' barriers by over 0.1 eV: one down by 0.4 eV (53%), and four up by 8 to 14%. Another learned potential led DFT to a barrier over 0.1 eV lower in 2 of 27 (by 4 to 5%), and to such a deeper minimum in 1 of 28 (by 7% of its binding). Cells about twice as large moved 10 barriers by 0.05 eV on average (1.5% of their mean, but 45% of the smallest), and their binding energies by up to 7%, though the cases that depend most on the k-mesh weren't among them. In 4 cases VASP, on the same structures, differed by up to 0.02 eV in the barrier (at most 8%) and up to 0.13 eV in the binding energy (29% of that one).", "definitions": "A minimum counts if the guest has pulled none of the sheet's atoms from its place and lies within 4.2 Å of the defect's axis, or else only where no other was found. A landing is the lowest such one that an atom dropped from that side relaxed into, which can lie within the sheet, or at which the proposed paths stopped at over 1.9 Å from the middle on that side, if the way from there has the same top. A barrier is the path's top over that landing, so it leaves out the energy to get away again afterwards. The binding energy is the free atom's and the empty sheet's, less that of the deepest minimum that counts, which needn't lie on the path. A height is over the sheet's middle plane, as that lies about the atom. The solid metal is α-Ga.", "doubts": ["Some of these results are doubtful; see the notes after them."], "empty_sheet": {"cell": "Zr16S30", "unstrained_lattice_constant_A": 3.678, "faces_are_alike": true, "widest_straight_channel_radius_to_the_nuclei_A": 2.24, "cell_moment_muB": {"r²SCAN+rVV10": 2.0, "HSE06+rVV10": 2.0, "rev-vdW-DF2": 2.0, "RPBE": 2.0}, "about_the_moments": "On the finer k-mesh r²SCAN+rVV10 gives the cell 2.22 μB, so these moments, and the splitting of any levels, come partly from the coarser one.", "highest_filled_and_lowest_empty_level_from_the_upper_vacuum_eV": {"r²SCAN+rVV10": [-5.22, -5.12], "HSE06+rVV10": [-5.25, -4.98]}, "about": "This is the lowest form that was found from starts near the plain cut. One whose atoms have hopped to other sites could be lower.", "largest_move_as_the_opening_relaxed_A": 0.41}, "free_atom_moment_muB": {"r²SCAN+rVV10": 1.0, "HSE06+rVV10": 1.0, "rev-vdW-DF2": 1.0, "RPBE": 1.0}, "outcome": "In r²SCAN+rVV10 the cell's moment is 1 μB at the upper landing and 3 at the top, so the barrier assumes that the spin changes freely on the way.", "energies": {"barrier_from_above_eV": {"r²SCAN+rVV10": 0.39, "HSE06+rVV10": 0.21, "rev-vdW-DF2": 0.67, "RPBE": 0.82}, "binding_energy_eV": {"r²SCAN+rVV10": 2.36, "HSE06+rVV10": 2.35, "rev-vdW-DF2": 2.33, "RPBE": 1.82}, "top_over_the_free_atom_eV": {"r²SCAN+rVV10": -1.97, "HSE06+rVV10": -2.14, "rev-vdW-DF2": -1.67, "RPBE": -1.0}, "deepest_minimum_over_the_solid_metal_eV": {"r²SCAN+rVV10": 0.67}, "top_over_the_solid_metal_eV": {"r²SCAN+rVV10": 1.06}, "deepest_minimum_over_an_adatom_on_the_perfect_sheet_eV": {"r²SCAN+rVV10": 0.12, "HSE06+rVV10": 0.07, "rev-vdW-DF2": 0.19, "RPBE": 0.25}, "top_over_an_adatom_on_the_perfect_sheet_eV": {"r²SCAN+rVV10": 0.5, "HSE06+rVV10": 0.28, "rev-vdW-DF2": 0.86, "RPBE": 1.07}}, "agreement": {"barrier_from_above": "The 4 functionals span 0.61 eV (156% of r²SCAN+rVV10's value), and agree on the sign.", "binding_energy": "The 4 functionals span 0.54 eV (23% of r²SCAN+rVV10's value), and agree on the sign.", "top_over_the_free_atom": "The 4 functionals span 1.14 eV (58% of r²SCAN+rVV10's value), and agree on the sign."}, "rates": {"about": "log₁₀ of the passages a second of an atom at the upper landing, by Arrhenius's law with an assumed, and not calculated, attempt frequency of 10¹³ per second. It leaves out getting away on the far side, and the atom's leaving by easier ways.", "at_100_C": {"r²SCAN+rVV10": 7.7, "HSE06+rVV10": 10.2, "rev-vdW-DF2": 4.0, "RPBE": 1.9, "spread_in_decades": 8.2}, "at_400_C": {"r²SCAN+rVV10": 10.1, "HSE06+rVV10": 11.4, "rev-vdW-DF2": 8.0, "RPBE": 6.9, "spread_in_decades": 4.6}}, "landing_from_above": {"height_A": 2.4, "nearest_neighbours_A": {"S": [2.64, 2.64], "Zr": [3.27, 3.27]}, "guest_hirshfeld_moment_muB": 0.07, "guest_bader_charge_e": 0.21, "largest_move_of_a_sheet_atom_A": 0.08, "cell_moment_muB": {"r²SCAN+rVV10": 1.0, "HSE06+rVV10": 1.0, "rev-vdW-DF2": 1.0, "RPBE": 1.0}, "about_the_moments": "On the finer k-mesh r²SCAN+rVV10 gives the cell 0.78 μB, so these moments, and the splitting of any levels, come partly from the coarser one.", "highest_filled_and_lowest_empty_level_from_the_upper_vacuum_eV": {"r²SCAN+rVV10": [-5.12, -5.01], "HSE06+rVV10": [-5.16, -4.85]}}, "top_of_the_path": {"height_A": 0.01, "nearest_neighbours_A": {"Zr": [2.61, 2.61]}, "guest_hirshfeld_moment_muB": 0.35, "guest_bader_charge_e": -0.37, "largest_move_of_a_sheet_atom_A": 0.79, "cell_moment_muB": {"r²SCAN+rVV10": 3.0, "HSE06+rVV10": 3.0, "rev-vdW-DF2": 1.0, "RPBE": 3.0}, "about_the_moments": "On the finer k-mesh r²SCAN+rVV10 gives the cell 0.12 μB, so these moments, and the splitting of any levels, come partly from the coarser one.", "highest_filled_and_lowest_empty_level_from_the_upper_vacuum_eV": {"r²SCAN+rVV10": [-5.27, -5.14], "HSE06+rVV10": [-5.32, -4.99]}, "energy_of_bending_the_sheet_alone_eV": 1.19}, "path": {"about": "From above to below, in r²SCAN+rVV10, without the finer mesh. Energies count from the landing from above, and the images' include the smearing's entropy.", "steps": [{"minimum_eV": 0.0, "height_A": 2.4, "nearest_neighbours_A": {"S": [2.64, 2.64], "Zr": [3.27, 3.27]}}, {"hop": "climbed", "top_eV": 0.58, "images_height_A": [2.4, 1.75, 1.43, 0.9, 0.01, -0.82, -1.39, -1.82, -2.39], "images_eV": [0.0, 0.1, 0.27, 0.38, 0.6, 0.4, 0.29, 0.07, 0.02], "images_cell_moment_muB": [1.0, 1.0, 1.0, 1.0, 1.0, 1.0, 1.0, 1.0, 1.0]}, {"minimum_eV": 0.0, "height_A": -2.4, "nearest_neighbours_A": {"S": [2.64, 2.64], "Zr": [3.27, 3.27]}}], "crosses_this_far_from_the_axis_A": 0.0}, "structures": {"about": "Cartesian positions in Å, from r²SCAN+rVV10, of the guest and of 24 of the sheet's atoms about its way.", "cell": [[14.714, 0.0, 0.0], [-7.357, 12.742, 0.0], [0.0, 0.0, 17.0]], "empty": ["Zr -1.08 1.88 0.00", "Zr -2.81 4.87 0.00", "S -0.90 3.76 1.49", "S -2.80 2.66 -1.49", "Zr 2.81 -4.87 0.00", "Zr 1.08 -1.88 0.00", "S 2.80 -2.66 1.49", "S 0.90 -3.76 -1.49", "Zr 3.03 1.75 -0.27", "S 4.54 0.57 1.35", "S 2.62 -0.50 -1.39", "Zr 0.93 4.80 -0.05", "S 2.76 3.65 1.35", "S 0.88 2.52 -1.39", "Zr 4.62 -1.59 -0.05", "S 4.75 2.74 -1.58", "S -4.75 -2.74 1.58", "Zr -4.62 1.59 0.05", "S -2.62 0.50 1.38", "S -4.54 -0.57 -1.35", "Zr -0.93 -4.80 0.05", "Zr -3.03 -1.75 0.27", "S -0.88 -2.52 1.39", "S -2.76 -3.65 -1.35"], "landing_from_above": ["Ga -0.26 -0.15 2.40", "Zr -1.03 1.87 -0.06", "Zr -2.81 4.85 -0.03", "S -0.89 3.73 1.46", "S -2.82 2.64 -1.50", "Zr 2.80 -4.86 -0.03", "Zr 1.10 -1.83 -0.06", "S 2.78 -2.64 1.46", "S 0.88 -3.77 -1.50", "Zr 2.97 1.72 -0.25", "S 4.52 0.56 1.36", "S 2.67 -0.51 -1.45", "Zr 0.93 4.81 -0.06", "S 2.74 3.64 1.36", "S 0.90 2.57 -1.45", "Zr 4.63 -1.60 -0.06", "S 4.73 2.73 -1.54", "S -4.76 -2.75 1.62", "Zr -4.63 1.61 0.05", "S -2.61 0.53 1.43", "S -4.51 -0.58 -1.31", "Zr -0.92 -4.81 0.05", "Zr -3.03 -1.75 0.32", "S -0.85 -2.53 1.43", "S -2.75 -3.62 -1.31"], "top_of_the_path": ["Ga -0.01 -0.01 0.00", "Zr -1.43 2.07 0.66", "Zr -2.87 4.93 0.19", "S -0.95 4.11 1.90", "S -2.85 2.68 -1.19", "Zr 2.88 -4.94 -0.17", "Zr 1.45 -2.07 -0.67", "S 2.85 -2.67 1.19", "S 0.96 -4.13 -1.89", "Zr 2.86 1.56 -0.24", "S 4.47 0.45 1.32", "S 3.01 -0.51 -1.77", "Zr 0.88 4.77 0.25", "S 2.81 3.55 1.44", "S 0.59 2.45 -0.95", "Zr 4.77 -1.64 -0.19", "S 4.60 2.69 -1.50", "S -4.60 -2.68 1.52", "Zr -4.76 1.64 0.17", "S -3.01 0.52 1.76", "S -4.48 -0.45 -1.33", "Zr -0.88 -4.76 -0.25", "Zr -2.87 -1.56 0.22", "S -0.59 -2.44 0.93", "S -2.81 -3.56 -1.44"]}, "notes_on_the_results": {"doubts": ["The finer k-mesh moved r²SCAN+rVV10's barrier from 0.59 to 0.39 eV, so it probably depends on the cell's size too. On that mesh the guest leaves a band partly filled, which at this coverage costs an energy that a lone atom wouldn't pay."]}, "run_times": ["relaxation with r²SCAN+rVV10 in our DFT code (3 atoms): 7 s on 8 vCPUs (AMD EPYC).", "starting structures, relaxed by the learned potential PET-MAD-S 1.6 (46 atoms): 48 s on 4 vCPUs (AMD EPYC).", "r²SCAN+rVV10 relaxations in our DFT code, with searches for lower electronic states, 24 runs (46 to 47 atoms): 138 to 1,196 s each on 16 vCPUs (AMD EPYC, AMD EPYC 9755, Intel Xeon).", "a search for resting places and paths, by the learned potential PET-MAD-S 1.6 (47 atoms): 443 s on 8 vCPUs (AMD EPYC).", "r²SCAN+rVV10 climbing elastic band in our DFT code, with a search for lower electronic states at its top, 4 runs (47 atoms): 579 to 1,409 s each on 16 vCPUs (AMD EPYC, Intel Xeon).", "single points in our DFT code, with searches for lower electronic states, by r²SCAN+rVV10, rev-vdW-DF2, RPBE, 6 runs (1 to 47 atoms): 283 to 976 s each on 16 vCPUs (AMD EPYC, AMD EPYC 9755, Intel Xeon, Intel Xeon 6975P-C).", "HSE06+rVV10 single point in our DFT code, started from r²SCAN+rVV10's, with searches for lower electronic states, 2 runs (47 atoms): 37 to 40 s each on one H100.", "single points in our DFT code, with searches for lower electronic states, by r²SCAN+rVV10 (46 atoms): 117 s on 16 vCPUs (AMD EPYC).", "HSE06+rVV10 single point in our DFT code, started from r²SCAN+rVV10's, with searches for lower electronic states, 2 runs (1 to 46 atoms): 25 to 46 s each on one H200.", "r²SCAN+rVV10 relaxation of the solid metal in our DFT code (4 atoms): 23 s on 8 vCPUs (AMD EPYC)."]}